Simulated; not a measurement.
{"formula": "Ti3Sb", "space_group": "Pm-3m", "property": "altermagnetism and spin splitting", "method": {"name": "r²SCAN", "program": "dft", "known_error": "Its classing of a given order agreed with a second analysis for all 137 antiferromagnets in our tests, so it is as sure as the calculated order and structure."}, "notes": ["In the calculated order, spins are opposed in half of the Ti–Ti pairs at 2.94 Å and in all at 4.15 Å. The real crystal's pattern can be another.", "The values leave out spin–orbit coupling.", "The remaining notes are on the crystal's structure and ground state.", "r²SCAN can give a metal moments that are too large, or that the real one lacks, and can choose the wrong order."], "caution": "The crystal's structure or ground state is in some doubt; see the notes after the results.", "values": {"is_altermagnet": false, "largest_spin_moment_within_a_sphere_μB": 0.54}, "structure": {"cell": {"a": 4.153}, "sites": [["Ti", "3c", 0, 0.5, 0.5], ["Sb", "1a", 0, 0, 0]], "relaxed_in": "r²SCAN", "starting_structure": "a calculated one from the Open Quantum Materials Database"}, "ground_state": {"method": "r²SCAN", "program": "dft", "energy_above_hull_meV_per_atom": 43, "magnetic_order": "antiferromagnetic"}, "notes_on_the_results": {"notes": ["It isn't an altermagnet, since a translation takes one spin's atoms to the other's, which makes the two spins' bands the same at every k-point. None of the orders that were searched is one.", "The remaining notes are on the crystal's structure and ground state.", "The crystal lies 43 meV per atom above another structure of this formula, a measured one (COD 1531827) in space group Pm-3n.", "In its magnetic order, a distortion strains the crystal by up to 0.4%, which is averaged out in the structure that is given."]}}